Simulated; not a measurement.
{"formula": "FeC2H3PO6·2H2O", "space_group": "P2_1/c", "property": "a calculation that gave no result", "of": {"calculation": "the peeling of one layer"}, "method": {"name": "the peeling of one layer, for the crystal as relaxed in r²SCAN+U+rVV10 (U = 2.5 eV on Fe)", "program": "The DFT code for the ground state"}, "notes": ["The remaining notes are on the crystal's structure and ground state.", "In our tests on oxides, the gap in r²SCAN with a U missed measured ones by 0.5 eV on average, and was about as often too wide as too narrow.", "r²SCAN+U+rVV10 can choose the wrong magnetic order, or give one to a crystal that really has none."], "caution": "The crystal's structure or ground state is in some doubt; see the notes after the results.", "structure": {"cell": {"a": 5.64, "b": 15.36, "c": 7.762, "beta": 108.24}, "sites": [["Fe", "4e", 0.2344, 0.1335, 0.4798], ["H", "4e", 0.0126, 0.7253, 0.7552], ["H", "4e", 0.0389, 0.5693, 0.8283], ["H", "4e", 0.2165, 0.6304, 0.9756], ["H", "4e", 0.2114, 0.6951, 0.497], ["H", "4e", 0.273, 0.072, 0.9967], ["H", "4e", 0.4604, 0.5191, 0.1495], ["H", "4e", 0.4457, 0.5569, 0.714], ["C", "4e", 0.1381, 0.5726, 0.3588], ["C", "4e", 0.2045, 0.6685, 0.3647], ["P", "4e", 0.4856, 0.1818, 0.1658], ["O", "4e", 0.0207, 0.0427, 0.2819], ["O", "4e", 0.028, 0.7138, 0.2195], ["O", "4e", 0.0482, 0.6271, 0.8865], ["O", "4e", 0.2577, 0.5284, 0.4935], ["O", "4e", 0.2836, 0.1382, 0.0027], ["O", "4e", 0.437, 0.2227, 0.6692], ["O", "4e", 0.4555, 0.0441, 0.6605], ["O", "4e", 0.4947, 0.6342, 0.1563]], "relaxed_in": "r²SCAN+U+rVV10 (U = 2.5 eV on Fe)", "starting_structure": "a measured one from the Crystallography Open Database"}, "ground_state": {"method": "r²SCAN+U+rVV10", "program": "dft", "energy_above_hull_meV_per_atom": 92, "magnetic_order": "ferrimagnetic", "kind_of_order_is_decided_in_this_method": false}, "notes_on_the_results": {"notes": ["One of the crystal's layers was to be taken out into vacuum, but its electrons with a U went into other orbitals than they fill in the crystal.", "The remaining notes are on the crystal's structure and ground state.", "The magnetic order is undecided, since the lowest states are too close to rank with confidence."]}, "run_times": {"this_calculation": ["r²SCAN+U+rVV10 single point, 4 runs (spin-polarised): from 2.0 min (76 atoms, 24 k-points) to 2.9 min (38 atoms, 12 k-points, cell with vacuum) on 16 vCPUs, summing to 9.7 min.", "r²SCAN+U+rVV10 relaxation in a fixed cell (38 atoms, 12 k-points, spin-polarised, cell with vacuum, 32 steps): 30 min on 16 vCPUs (AMD EPYC).", "r²SCAN+U+rVV10 relaxation in a fixed cell (38 atoms, 12 k-points, spin-polarised, cell with vacuum, 30 steps): 48 min on 32 vCPUs (Intel Xeon).", "Together these used 36 vCPU-hours."]}}